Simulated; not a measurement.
{"formula": "Mg2V2O7", "space_group": "P-1", "property": "a calculation that gave no result", "of": {"calculation": "band gap's change with temperature"}, "method": {"name": "the non-adiabatic theory of Allen, Heine and Cardona, with r²SCAN's electrons and harmonic phonons from displaced atoms in a supercell", "program": "VASP 6.6.1, and our DFT code for the ground state and the response to a field"}, "notes": ["The remaining notes are on the crystal's structure and ground state.", "A real form can lie above another if it is made at high pressure or temperature. DFT can also misrank two forms, as r²SCAN puts rutile above anatase, and hcp Co above bcc.", "In our tests on thirteen oxides of pentavalent V, the gap in r²SCAN was from 13% narrower than the measured one to 30% wider, and more often wider."], "structure": {"cell": {"a": 4.93, "b": 5.407, "c": 10.593, "alpha": 101.01, "beta": 102.38, "gamma": 98.56}, "sites": [["Mg", "2i", 0.012, 0.2896, 0.084], ["Mg", "2i", 0.0738, 0.2869, 0.5832], ["V", "2i", 0.3575, 0.2905, 0.8634], ["V", "2i", 0.4621, 0.1524, 0.3598], ["O", "2i", 0.1325, 0.4599, 0.7863], ["O", "2i", 0.1925, 0.0784, 0.933], ["O", "2i", 0.2095, 0.0543, 0.4379], ["O", "2i", 0.2642, 0.6147, 0.5402], ["O", "2i", 0.2929, 0.5813, 0.0449], ["O", "2i", 0.317, 0.2636, 0.2345], ["O", "2i", 0.3981, 0.1193, 0.7096]], "relaxed_in": "r²SCAN", "starting_structure": "a measured one from the Crystallography Open Database"}, "ground_state": {"method": "r²SCAN", "program": "our DFT code", "energy_above_hull_meV_per_atom": 9, "magnetic_order": "none"}, "notes_on_the_results": {"notes": ["In VASP's runs for the vibrations, its electrons didn't reach self-consistency within our tolerance and number of steps.", "The remaining notes are on the crystal's structure and ground state.", "The crystal lies 9 meV per atom above another structure of this formula, a measured one (COD 9009746) in space group P2_1/c."]}, "run_times": {"this_calculation": ["Our DFT code, r²SCAN single point (22 atoms, 40 k-points): 23 s on 4 vCPUs (Intel Xeon).", "Our DFT code, r²SCAN DFPT permittivity and Born charges with their ground state (22 atoms, 40 k-points, further k-points of its own for the field's response): 9 s on 16 vCPUs (AMD EPYC).", "The learned potential PET-OMAD, relaxation, and quasi-harmonic phonons in supercells (22-atom unit cell): 4.6 min on 16 vCPUs (AMD EPYC).", "The learned potential PET-MAD, relaxation, and quasi-harmonic phonons in supercells (22-atom unit cell): 6.2 min on 16 vCPUs (AMD EPYC)."]}}